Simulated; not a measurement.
{"formula": "Ra3Sc4O9", "space_group": "R-3m", "property": "refractive index and optical absorption", "method": {"name": "r²SCAN by independent particles, moved to HSE06's gap, without excitons, local fields, phonons or spin–orbit coupling", "program": "dft", "known_error": "In our tests on 54 crystals with direct gaps over 1.2 eV, it missed the refractive index measured below the gap by 3% on average, while Abbe numbers were about a quarter too high, and absorption near the edge was often only half the measured."}, "notes": ["The remaining notes are on the crystal's structure and ground state.", "Nearly all the compounds of Ra from which the hull is built are copies of like elements' compounds, so a missing competing phase is likelier than usual.", "The gap in r²SCAN is typically 20 to 30% too narrow, by our tests."], "caution": "Some of these results are doubtful; see the notes after them.", "values": {"refractive_index_at_long_wavelengths": 2.03, "electronic_permittivity": 4.12, "refractive_index_at_589_nm": 2.07, "refractive_index_at_589_nm_by_polarisation": {"across c": 2.04, "along c": 2.12}, "birefringence_at_long_wavelengths": 0.067, "birefringence_at_589_nm": 0.075, "abbe_number": 37, "onset_of_direct_absorption_at_1_per_μm_eV": 5.3, "onset_above_band_gap_eV": 0.18, "onset_of_direct_absorption_at_10_per_μm_eV": 5.7, "direct_absorption_at_589_nm_per_μm": 0, "efficiency_of_an_ideal_solar_cell_0.5_μm_thick_by_direct_absorption_percent": 0.0}, "structure": {"cell": {"a": 5.859, "c": 23.972}, "sites": [["Ra", "3a", 0, 0, 0], ["Ra", "6c", 0, 0, 0.4231], ["Sc", "6c", 0, 0, 0.1578], ["Sc", "6c", 0, 0, 0.2822], ["O", "9e", 0.5, 0, 0], ["O", "18h", 0.1605, 0.8395, 0.7774]], "relaxed_in": "r²SCAN", "starting_structure": "a guess, made by putting other elements into another crystal's structure, with its cell estimated from like compounds, by learned potentials and a fit to DFT's volumes"}, "ground_state": {"method": "r²SCAN", "program": "dft", "energy_above_hull_meV_per_atom": 0, "magnetic_order": "none"}, "notes_on_the_results": {"notes": ["Every transition is moved up by 1.06 eV, which makes the least direct gap 5.21 eV, as in HSE06. The band gap in HSE06 is 5.12 eV, and without phonons nothing is absorbed between the two.", "The transition across r²SCAN's least direct gap, at Γ, is weak: its Kane energy 2|p|²/m is 0.38 eV, as a mean over polarisations (0.58 across c and 0.00 along c). That is summed over the 2 transitions within about 0.03 eV of the lowest. The first transition at that point whose mean Kane energy is 1 eV or more lies 0.08 eV higher.", "Some polarisation reaches 1 per μm at 5.28 eV, and at 5.49 eV all of them do, a spread of 0.21 eV. By axis, it is first reached at 5.49 eV across c and 5.28 eV along c.", "Up to 12 eV, the mean ε₂, smoothed by 0.1 eV, has peaks of 6.0 at 7.4 eV and 5.6 at 8.8 eV.", "Spin–orbit coupling, which is left out, narrows the least direct gap by 0.10 eV, and may move the onsets by as much.", "The onsets share the error of HSE06's gap. In our tests on crystals other than halides to which it gave 4 to 6 eV, HSE06 missed 14 measured band gaps by 0.4 eV on average, nearly always too narrow, and 28 edges of absorption by as much, either way."]}, "run_times": {"this_property": ["HSE06 single point with band energies (16 atoms, 25 k-points, bands at 4 k-points): 27 s on 16 vCPUs (Intel Xeon).", "r²SCAN single point with independent-particle optics, 2 runs (16 atoms, 108 k-points): 24 s (1 k-point for the optics, 64 empty bands) and 10 min (86 empty bands, k·p interpolation between the k-points) on 4 vCPUs (Intel Xeon).", "Together these used 50 vCPU-minutes."]}}